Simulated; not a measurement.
{"formula": "BaNb2O4", "space_group": "Pbcm", "property": "point defect", "of": {"defect": "S on O's site", "site": ["O", "4d", 0.4815, 0.6519, 0.25]}, "method": {"name": "HSE06 supercell at one k-point, with the atoms held where r²SCAN left them after a search in PBEsol, and corrected for its size", "program": "VASP 6.6.1, with our DFT code for the band gap and the permittivities, and pydefect 0.10.1 for the correction"}, "notes": ["VASP then ran HSE06 on one of the defect's structures and on the perfect cell, with the atoms held. Those are the states that were stable in r²SCAN or might become so, and the hybrid hasn't tested any other charge. The valence-band top is the perfect cell's highest level, moved by r²SCAN's step from its k-point to the true top, and the gap of 1.5 eV is HSE06's by our DFT code.", "An electron that might trap itself beside it wasn't sought. Only the nearest neighbours are listed, so longer bonds may be left out."], "values": {"host_band_gap_eV": 1.46, "stable_charges": [0], "transition_levels": []}, "structure": {"cell": {"a": 5.12, "b": 13.248, "c": 5.907}, "sites": [["Ba", "4d", 0.2085, 0.0038, 0.25], ["Nb", "4c", 0.3481, 0.25, 0], ["Nb", "4d", 0.1533, 0.748, 0.25], ["O", "4d", 0.4815, 0.6519, 0.25], ["O", "4d", 0.4882, 0.8451, 0.25], ["O", "8e", 0.0127, 0.1513, 0.5045]], "relaxed_in": "r²SCAN", "starting_structure": "a guess, made by putting other elements into another crystal's structure, and relaxing or resizing it with learned potentials"}, "ground_state": {"method": "r²SCAN", "program": "our DFT code", "energy_above_hull_meV_per_atom": 44, "magnetic_order": "none"}, "notes_on_the_results": {"notes": ["Charges from +2 to −2 were calculated, in a supercell of 112 atoms whose images lie 11.8 Å apart. There, at one mean-value k-point, away from Γ, VASP relaxed 17 defect structures with PBEsol, and then, with r²SCAN, the best at each charge that the defect held. A relaxation stops, often at its first step in the second functional, once it is predicted to gain under 4 meV more in the first or 8 meV in the second, and that gain is counted. One that runs out of steps may have up to 50 meV left. The size correction (after Kumagai and Oba) uses a static permittivity of 10.6 to 15.6 by axis. Of three sites it is on the one that is lowest at a charge of 0, by 0.19 and 0.59 eV in PBEsol. Its other charges were started only there, and on another site its levels may differ.", "The defect is neutral at every Fermi level, with no level found in the gap. No positive state was found to be stable in the gap. No negative state was found to be stable in the gap.", "Counting from the valence-band top, the study from r²SCAN's energies, in the same gap, has no level in the gap.", "At a charge of 0, it has 3 Nb at 2.40 to 2.56 Å, 1 Ba at 2.78 Å and 2 O at 2.93 Å, where O had 3 Nb at 2.11 to 2.15 Å, 1 Ba at 2.52 Å and 3 O at 2.56 to 2.94 Å (of which 1 O is now 3.04 Å away), and lies 0.6 Å off the site.", "The remaining notes are on the crystal's structure and ground state.", "At its size, the gap in r²SCAN is typically 20 to 40% too narrow, by our tests, and can be under half the real one."], "on_the_method": {"known_error": "This sort of defect wasn't checked systematically, but donors' levels deeper than 0.1 eV were 0.3 eV from measured ones on average, and anion vacancies' 0.5 eV."}}, "run_times": {"this_property": ["Our DFT code, r²SCAN single point (28 atoms, 24 k-points): 14 s on 4 vCPUs (Intel Xeon).", "Our DFT code, HSE06 single point with band energies (28 atoms, 36 k-points, bands at 1 k-point): 2.5 min on 32 vCPUs (Intel Xeon).", "Our DFT code, HSE06 single point (28 atoms, 36 k-points): 2.1 min on 32 vCPUs (Intel Xeon).", "Our DFT code, r²SCAN single point with band energies (28 atoms, 64 k-points, bands at 4 k-points): 37 s on 4 vCPUs (Intel Xeon).", "Our DFT code, r²SCAN DFPT Γ-point phonons, permittivity and Born charges with their ground state (28 atoms, 60 k-points, further k-points of its own for the field's response): 2.8 min on 16 vCPUs (AMD EPYC).", "pydefect, finite-size charge corrections, 12 runs: 2 to 3 s each on 4 vCPUs (AMD EPYC), summing to 29 s.", "Its runs, timed or not, include those on the perfect crystal, and the semilocal search for the defect's structures."]}}